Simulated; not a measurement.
{"formula": "ZrTeS4", "space_group": "P2/m", "property": "one free layer's structure and bands, and the energy to peel it off the crystal", "method": {"name": "r²SCAN+rVV10, with HSE06 for the gap that is marked so", "program": "dft", "known_error": "In our tests its exfoliation energies lay within the wide scatter of measurements for three crystals and 35% under the one measurement for a fourth, the gaps of 11 monolayers were on average a fifth narrower than tunnelling spectra give on a substrate (which itself narrows them), and the ionisation energies of three dichalcogenides were within 0.15 eV of the usual values on a substrate, so that with the narrow gaps their affinities came out 0.4 to 0.6 eV too large, while wide-gap BN's ionisation energy was 1.5 eV too small. Those tests were all without HSE06."}, "notes": ["X lies along the layer's a, and Y along its b.", "The layer's other figures leave out spin–orbit coupling.", "The shortest contact between the crystal's layers is S–S.", "The layer was relaxed with about 14 Å of vacuum between its images, keeping its symmetry, and wasn't tested for distortions or unstable vibrations. Its cell is converged to about 0.3% by its stress, with any steps made between relaxations in fixed cells.", "The space group and the ground state are the bulk crystal's, as are the sizes of the errors in the later notes, though their warnings about the method hold for the layer too.", "The remaining notes are on the crystal's structure and ground state.", "Without spin–orbit coupling, a narrow gap in r²SCAN+rVV10 of a compound of Sb, Te, Hg or Tl can be too wide as well as too narrow."], "caution": "Some of these results are doubtful; see the notes after them.", "structure": {"free_layer": {"layer_group_in_its_standard_setting": "p2/m11", "cell": {"a": 3.726, "b": 6.568, "gamma": 90.0}, "columns": ["element", "x", "y", "height_Å"], "atoms": [["Zr", 0.0, 0.0, 0.0], ["Te", 0.5, 0.5, 0.0], ["S", 0.0, 0.6775, -1.476], ["S", 0.5, 0.1634, -1.429], ["S", 0.5, 0.8366, 1.429], ["S", 0.0, 0.3225, 1.476]], "relaxed_in": "r²SCAN+rVV10"}, "bulk_crystal": {"cell": {"a": 6.568, "b": 3.726, "c": 5.851, "beta": 90.52}, "sites": [["Zr", "1a", 0, 0, 0], ["Te", "1e", 0.5, 0.5, 0], ["S", "2m", 0.3241, 0, 0.2517], ["S", "2n", 0.161, 0.5, 0.7549]], "relaxed_in": "r²SCAN+rVV10", "starting_structure": "a calculated one from the Alexandria database"}}, "values": {"exfoliation_energy_meV_per_Å2": 17.1, "exfoliation_energy_meV_per_atom": 70, "layer_band_gap_eV": 1.44, "layer_gap_is_direct": null, "layer_least_direct_gap_eV": 1.46, "layer_least_direct_gap_at": "Y", "layer_band_gap_hse06_eV": 1.8, "layer_band_gap_with_spin_orbit_eV": 1.35, "layer_ionisation_energy_eV": 6.21, "layer_electron_affinity_eV": 4.77, "layer_magnetic_order": "none", "layer_thickness_between_outermost_nuclei_Å": 2.95, "layer_strain_when_freed_percent": 0.0, "layer_spacing_in_the_crystal_Å": 5.85, "shortest_contact_between_layers_Å": 3.64}, "ground_state": {"method": "r²SCAN+rVV10", "program": "dft", "energy_above_hull_meV_per_atom": 104, "magnetic_order": "none"}, "notes_on_the_results": {"notes": ["The layer's gap comes out indirect, with its valence top at Y and its conduction bottom at X, but by under 0.1 eV, too little for the method to settle.", "In HSE06, by the DFT code, at the same positions and without spin–orbit coupling, the layer's gap is 1.80 eV, direct or nearly so. The crystal's gap in HSE06 is 1.48 eV.", "In the DFT code's r²SCAN+rVV10, the layer's gap is 1.35 eV with spin–orbit coupling and 1.44 eV without."]}, "run_times": {"this_property": ["r²SCAN+rVV10 single point, 12 runs (6 atoms): from 6 s (120 k-points) to 10 s (24 k-points, cell with vacuum) on 4 vCPUs (AMD EPYC), summing to 93 s.", "r²SCAN+rVV10 relaxation in a fixed cell, 3 runs (6 atoms, 24 k-points, cell with vacuum, 4 steps): 14 to 17 s each on 4 vCPUs (AMD EPYC), summing to 47 s.", "r²SCAN+rVV10 single point with band energies, 4 runs (6 atoms, 24 k-points, cell with vacuum): from 7 s to 11 s (both of those: bands at 68 k-points) on 16 vCPUs (AMD EPYC), summing to 33 s.", "r²SCAN+rVV10 single point with band energies, 4 runs (6 atoms, 24 k-points, cell with vacuum): from 10 s (bands at 15 k-points) to 16 s (bands at 24 k-points) on 4 vCPUs (AMD EPYC), summing to 53 s.", "HSE06 single point with band energies (6 atoms, 32 k-points, bands at 6 k-points, cell with vacuum): 14 s on 32 vCPUs (AMD EPYC).", "HSE06 single point with band energies (6 atoms, 96 k-points, bands at 6 k-points): 13 s on 16 vCPUs (AMD EPYC).", "r²SCAN+rVV10+SOC single point with band energies (6 atoms, 16 k-points, bands at 11 k-points, cell with vacuum): 8 s on 16 vCPUs (AMD EPYC).", "Together these used 35 vCPU-minutes."]}}